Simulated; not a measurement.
{"formula": "TiPtGe", "space_group": "F-43m", "property": "point defect", "of": {"defect": "Pt vacancy"}, "method": {"name": "HSE06 supercell at one k-point, with the atoms held where r²SCAN left them after a search in PBEsol, and corrected for its size", "program": "VASP 6.6.1, with our DFT code for the band gap and the permittivities, and pydefect 0.10.1 for the correction", "known_error": "This sort of defect wasn't checked systematically, but donors' levels deeper than 0.1 eV were 0.3 eV from measured ones on average, and anion vacancies' 0.5 eV."}, "notes": ["Each charge's spin was chosen in PBEsol, at a k-point that splits degenerate levels, so a higher one may be the true one.", "The remaining notes are on the crystal's structure and ground state.", "In an intermetallic compound, boride, carbide or silicide of a transition metal, the gap in r²SCAN can be too wide as well as too narrow.", "With spin–orbit coupling a gap in r²SCAN is usually too narrow, so it needn't be nearer the real one than the gap without."], "caution": "Some of these results are doubtful; see the notes after them.", "values": {"host_band_gap_eV": 1.63, "stable_charges": [0, -2], "further_charges_may_be_stable": true, "transition_levels": [{"charges": "0/-2", "above_valence_band_eV": 0.92, "below_conduction_band_eV": 0.71}]}, "structure": {"cell": {"a": 5.948}, "sites": [["Ti", "4a", 0, 0, 0], ["Pt", "4c", 0.25, 0.25, 0.25], ["Ge", "4b", 0.5, 0.5, 0.5]], "relaxed_in": "r²SCAN", "starting_structure": "a calculated one from the Materials Project"}, "ground_state": {"method": "r²SCAN", "program": "our DFT code", "energy_above_hull_meV_per_atom": 0, "magnetic_order": "none"}, "notes_on_the_results": {"notes": ["Charges from +2 to −4 were calculated, in a supercell of 48 atoms whose images lie 10.3 Å apart. There, at one mean-value k-point, away from Γ, VASP relaxed 15 defect structures with PBEsol, and then, with r²SCAN, the best at each charge that the defect held. A relaxation stops, often at its first step in the second functional, once it is predicted to gain under 4 meV more in the first or 8 meV in the second, and that gain is counted. One that runs out of steps may have up to 50 meV left. The size correction (after Kumagai and Oba) uses a static permittivity of 22.", "VASP then ran HSE06 on five of the defect's structures and on the perfect cell, with the atoms held. Those are the states that were stable in r²SCAN or might become so, and the hybrid hasn't tested any other charge. The valence-band top is the perfect cell's highest level, moved by r²SCAN's step from its k-point to the true top, and the gap of 1.6 eV is HSE06's by our DFT code. These values leave out spin–orbit coupling, which narrows the ground state's gap by 0.13 eV.", "A charge of −3 or −4 isn't counted, since its last carriers may belong to the host, and stay near the defect only in so small a cell. But it may be a real state of the defect.", "As the Fermi level rises through the gap, the defect's charge seems to go from 0 to −2, then −3, then −4. (0/−2) lies 0.92 eV above the valence-band top and 0.71 eV below the conduction-band bottom. It takes more than one electron at once, but there the charge −1 lies 0.03 eV higher, so near that a negative U isn't shown. (−2/−3) isn't settled, and came out 1.31 eV above the valence-band top and 0.32 eV below the conduction-band bottom. (−3/−4) isn't settled, and came out 1.35 eV above the valence-band top and 0.28 eV below the conduction-band bottom. No positive state was found to be stable in the gap.", "Counting from the valence-band top, the study from r²SCAN's energies, in the same gap, has (0/−2) at 0.97 eV. Not all of that study's levels are settled.", "At a charge of 0, its 4 nearest Ti (at first 2.58 Å away) move about 0.2 Å inwards, and its 4 nearest Ge (at first 2.58 Å away) move about 0.1 Å inwards. At a charge of −2, with two unpaired electrons and 83% of the atoms' spin on four Ti, its 4 nearest Ti (at first 2.58 Å away) move about 0.3 Å inwards, and its 4 nearest Ge (at first 2.58 Å away) move about 0.1 Å inwards. At a charge of −3, with one unpaired electron and 78% of the atoms' spin on four Ti, its 4 nearest Ti (at first 2.58 Å away) move about 0.35 Å inwards, and its 4 nearest Ge (at first 2.58 Å away) move about 0.1 Å inwards. At a charge of −4, its 4 nearest Ti (at first 2.58 Å away) move about 0.35 Å inwards, and its 4 nearest Ge (at first 2.58 Å away) move about 0.15 Å inwards.", "That near the conduction-band bottom, and at so high a charge, (−3/−4) may not lie in the gap at all, given the error of the correction for the cell's size."]}, "run_times": {"this_property": ["Our DFT code, r²SCAN single point (3 atoms, 6×6×6 k-mesh): 4 s on 4 vCPUs (AMD EPYC).", "Our DFT code, HSE06 single point with band energies (3 atoms, 7×7×7 k-mesh, bands at 3 k-points): 24 s on 16 vCPUs (AMD EPYC).", "Our DFT code, r²SCAN single point with band energies (3 atoms, 7×7×7 k-mesh, bands at 4 k-points): 6 s on 4 vCPUs (AMD EPYC).", "Our DFT code, r²SCAN DFPT Γ-point phonons, permittivity and Born charges with their ground state (3 atoms, 7×7×7 k-mesh, further k-points of its own for the field's response): 13 s on 4 vCPUs (AMD EPYC).", "pydefect, finite-size charge corrections, 21 runs: 2 to 4 s each on 4 vCPUs, summing to 54 s.", "Its runs, timed or not, include those on the perfect crystal, and the semilocal search for the defect's structures."]}}